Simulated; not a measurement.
{"formula": "CaGeO3", "space_group": "Pnma", "property": "the elastic constants, and the bulk, shear and Young's moduli", "method": {"name": "small strains, starting from the crystal as relaxed in BEEF-vdW", "program": "VASP 6.6.1", "run_in": "BEEF-vdW", "as_run": ["VASP strained the relaxed crystal, in BEEF-vdW."], "in_general": "The cell is strained slightly along each independent direction, its atoms are relaxed, and the elastic constants are read from the stresses, in the ground state's own method and magnetic order. The moduli are Hill's means for a dense polycrystal at 0 K. They say how a perfect crystal gives at first, and nothing of when it yields or breaks. Our DFT code, VASP or ABINIT gives the forces and stresses, and our own scripts fit the constants to them. Outside our DFT code they also relax the atoms, and they correct VASP's stress for its cutoff."}, "notes": ["VASP strained the relaxed crystal, in BEEF-vdW."], "structure": {"cell": {"a": 5.383, "b": 7.567, "c": 5.342}, "sites": [["Ca", "4c", 0.0394, 0.25, 0.4919], ["Ge", "4a", 0, 0, 0], ["O", "4c", 0.4832, 0.25, 0.5748], ["O", "8d", 0.2119, 0.539, 0.71]], "relaxed_in": "BEEF-vdW", "starting_structure": "a calculated one from the Materials Project"}, "values": {"bulk_modulus_in_GPa": 158, "shear_modulus_in_GPa": 98, "Young's_modulus_in_GPa": 243}, "notes_on_the_results": {"notes": ["Elastic constants in GPa (atoms relaxed under strains of about 1%, x along a and y in the plane of a and b): C₁₁ = 277, C₁₂ = 99.2, C₁₃ = 87.7, C₂₂ = 272, C₂₃ = 108, C₃₃ = 282, C₄₄ = 109, C₅₅ = 81.3, C₆₆ = 128.", "A polycrystal, by Hill's mean: bulk modulus 158 GPa, shear modulus 97.9 GPa, Young's modulus 243 GPa, Poisson's ratio 0.24."]}, "run_times": {"this_calculation": ["The learned potential PET-OMat, finite-difference Hessian to precondition DFT's relaxation, 7 runs (20 atoms): 10 to 12 s each on 4 vCPUs (AMD EPYC), summing to 79 s.", "VASP, BEEF-vdW relaxation in a fixed cell for the elastic constants, 7 runs (20 atoms, 96 k-points): from 2.3 min (2 steps) to 5.2 min (3 steps) on 32 vCPUs, summing to 26 min.", "Together these used 14 vCPU-hours."]}}